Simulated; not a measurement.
{"formula": "KLaI4", "space_group": "P2/m", "property": "electric field gradients and quadrupole couplings", "method": {"name": "r²SCAN+rVV10", "program": "dft", "known_error": "In our tests on 74 crystals, 83 quadrupole couplings of various elements lay typically 10% from the measured ones, and within 25% four times in five, though small ones can be far off."}, "notes": ["The gradients are for atoms at rest. Vzz is the tensor's principal value of largest size. A coupling is the size of eQVzz/h, for the isotope's tabulated quadrupole moment Q (Stone, IAEA, INDC(NDS)-0833, 2021). A site's number counts its element's sites in the structure's order.", "Spin–orbit coupling is left out, which can move the gradients at and beside I. In our tests it moved some heavy elements' by next to nothing, and Bi's in Bi₂Se₃ by over half.", "The remaining notes are on the crystal's structure and ground state.", "The gap of a halide in r²SCAN+rVV10 is typically 25 to 35% too narrow, by our tests.", "With spin–orbit coupling a gap in r²SCAN+rVV10 is usually too narrow, so it needn't be nearer the real one than the gap without."], "structure": {"cell": {"a": 7.386, "b": 4.763, "c": 8.603, "beta": 110.81}, "sites": [["K", "1a", 0, 0, 0], ["La", "1f", 0, 0.5, 0.5], ["I", "2m", 0.2608, 0, 0.7235], ["I", "2n", 0.2533, 0.5, 0.2782]], "relaxed_in": "r²SCAN+rVV10", "starting_structure": "a calculated one from the Alexandria database"}, "values": {"sites": {"K": {"Vzz_1e21_V_per_m2": 1.23, "asymmetry": 0.39, "isotope": "39K", "quadrupole_coupling_size_MHz": 1.79, "highest_NQR_line_MHz": 0.915}, "La": {"Vzz_1e21_V_per_m2": -8.84, "asymmetry": 0.52, "isotope": "139La", "quadrupole_coupling_size_MHz": 44.0, "highest_NQR_line_MHz": 9.17}, "I1": {"Vzz_1e21_V_per_m2": -13.2, "asymmetry": 0.32, "Vzz_axis": "towards a neighbouring K", "isotope": "127I", "quadrupole_coupling_size_MHz": 219, "highest_NQR_line_MHz": 64.4}, "I2": {"Vzz_1e21_V_per_m2": 8.1, "asymmetry": 0.21, "Vzz_axis": "towards a neighbouring La", "isotope": "127I", "quadrupole_coupling_size_MHz": 135, "highest_NQR_line_MHz": 40.1}}}, "ground_state": {"method": "r²SCAN+rVV10", "program": "dft", "energy_above_hull_meV_per_atom": 85, "magnetic_order": "none"}, "notes_on_the_results": {"notes": ["By Löwdin's projections, I1's p orbital along the axis of Vzz holds 1.86 electrons, and the two across it 1.75 each on average; I2's p orbital along the axis of Vzz holds 1.76 electrons, and the two across it 1.86 each on average. These counts move charge from anions to cations, so they compare only between sites with like neighbours, and to about 0.03 electron. In our tests an imbalance of under 0.2 electron followed the gradient poorly."]}, "run_times": {"this_property": ["r²SCAN+rVV10 single point with electric field gradients (6 atoms, 140 k-points): 26 s on 4 vCPUs (Intel Xeon).", "r²SCAN+rVV10 single point (6 atoms, 140 k-points): 33 s on 4 vCPUs (Intel Xeon).", "Together these used 3.9 vCPU-minutes."]}}